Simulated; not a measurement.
{"material": "amorphous Hf₈₅Ta₉Si₆ oxide", "nominal_atomic_percent": {"Hf": 27.91, "O": 67.16, "Si": 1.97, "Ta": 2.96}, "how_its_cells_were_made": "The learned potential PET-MAD-S 1.6 cooled 6 melts of about 99 atoms (starting temperature 3700 to 4500 K) at 82 to 99 K/ps, with its pressure corrected to DFT's, to 45% of their starting temperature, and then to 300 K in a few ps. VASP, in r²SCAN+rVV10 without spin, then relaxed each glass's atoms and volume at 0 K. Springs kept the hot anions from pairing. So fast a quench leaves more disorder than a real glass has, and the composition may really crystallise or unmix.", "cells": 6, "density": {"method": "The volume that VASP's r²SCAN+rVV10 gave after the learned potential's quench.", "known_error": "It was 4% from the measured density (root mean square) in 45 oxide glasses and dense films.", "g_per_cm3": 9.06}, "thermal_conductivity": {"method": "Calculated by the harmonic theory of Allen and Feldman, in r²SCAN+rVV10 without spin, by our plane-wave PAW DFT code. That relaxed each cell's atoms again at its volume, to 0.003 eV/Å, and found its force constants by perturbation theory, at 500 eV and Γ. They were interpolated to 4×4×4 wavevectors, with the long-ranged forces of the Born charges. A mode's diffusivity sums its couplings to the others by the heat flux, and we gave that sum's delta function a Gaussian's standard deviation of 1.1 to 1.2 meV, which is four spacings of the lower half of the modes. The modes have Bose–Einstein statistics, and the structure is frozen at every temperature. Anharmonicity, the long free paths of sound waves, any electrons' heat and a film's interfaces are left out.", "known_error": "It usually reads low, and it failed its check on films. For about 55 bulk oxide glasses at room temperature, it gave a median 0.8 of the measured value, and 0.65 to 1.1 for eight in ten. About a quarter of those were measured as diffusivities, which we multiplied by our own heat capacities. For 19 oxide and nitride films the median was 0.8 too, but that range was 0.5 to 1.6, and it predicted the changes between one laboratory's films no better than assuming none. In–Zn and In–Ga–Zn oxides read 0.45 to 0.75, and no oxide of Hf or Zr could be checked. Other temperatures are nearly unchecked, and the cold values can be much lower still, as Si₃N₄'s was at 100 K.", "numerical_tests": "In tests on three to fourteen oxide cells each, other k-points, a higher cutoff or HSE06 moved the value at 300 K by under 2%. Twice the atoms moved Al₂O₃'s by 2%, and SiO₂'s by −1 ± 8%. VASP's force constants, with our own sum, agreed within 3% in two cells.", "cautions": ["Some of these results are doubtful; see the notes after them."], "at_300_k_w_per_m_k": 0.844, "its_standard_error_over_the_cells": 0.01, "by_cell_at_300_k_w_per_m_k": {"1": 0.785, "2": 0.839, "3": 0.848, "4": 0.853, "5": 0.84, "6": 0.9}, "thermal_diffusivity_at_300_k_mm2_per_s": 0.334, "by_temperature_w_per_m_k": {"100 K": 0.408, "150 K": 0.566, "200 K": 0.689, "250 K": 0.779, "300 K": 0.844, "400 K": 0.927, "500 K": 0.974, "600 K": 1.0}, "notes_on_the_results": {"cautions": ["In cells 1 and 6, some interpolated modes away from Γ are imaginary, and are left out."]}}, "minimum_thermal_conductivity": {"method": "Cahill and Pohl's formula, for comparison, with the speeds of sound from Voigt's averages of VASP's r²SCAN+rVV10 elastic constants. For those a learned potential proposed how the ions follow a strain.", "known_error": "For about 75 oxides and nitrides, the value at 300 K was a median 1.0 times the measured one, and 0.7 to 1.6 for eight in ten. Such cells' Young's moduli average about a fifth under the measured ones, so the speeds are probably a tenth low.", "longitudinal_and_transverse_speeds_km_per_s": [4.68, 2.48], "at_300_k_w_per_m_k": 0.91, "at_high_temperature_w_per_m_k": 1.0}, "thermodynamics": {"method": "Our harmonic sums over the same r²SCAN+rVV10 modes of our DFT code, at constant volume.", "known_error": "They weren't checked against measurements. They leave out anharmonicity, expansion, the glass transition and the configurational entropy.", "heat_capacity_j_per_g_k": {"100 K": 0.118, "150 K": 0.175, "200 K": 0.22, "250 K": 0.254, "300 K": 0.279, "400 K": 0.312, "500 K": 0.331, "600 K": 0.343}, "vibrational_entropy_at_300_k_j_per_k_and_mole_of_atoms": 20.0, "zero_point_energy_mev_per_atom": 70.0}, "vibrations": {"method": "Our sums over the same harmonic r²SCAN+rVV10 modes and Allen–Feldman diffusivities of our DFT code, with the cells pooled. A participation ratio is 1 where all atoms share a mode's energy equally.", "known_error": "They weren't checked against measurements. In four cells of various glasses, VASP's wavenumbers agreed within about 5 cm⁻¹ (root mean square). So small a cell describes the lowest band poorly, and overstates a localised mode's participation ratio.", "columns": ["per cent of the modes", "their mean diffusivity in mm²/s", "per cent of the conductivity at 300 K", "their mean participation ratio at Γ", "per cent of the infrared intensity at Γ, by the Born charges of every cell"], "by_wavenumber_per_cm": {"0 to 100": [10.0, 0.507, 20.1, 0.23, 1.0], "100 to 200": [18.8, 0.362, 26.2, 0.29, 4.5], "200 to 300": [15.0, 0.258, 13.8, 0.36, 16.8], "300 to 400": [13.1, 0.319, 13.4, 0.35, 25.9], "400 to 500": [13.3, 0.304, 11.2, 0.33, 19.7], "500 to 600": [11.7, 0.285, 7.8, 0.29, 14.9], "600 to 700": [7.3, 0.336, 4.7, 0.27, 7.1], "700 to 800": [5.8, 0.26, 2.3, 0.22, 3.7], "800 to 900": [3.3, 0.095, 0.4, 0.1, 3.2], "900 to 1000": [1.0, 0.052, 0.0, 0.05, 1.5], "1000 to 1100": [0.5, 0.051, 0.0, 0.03, 1.5], "1100 to 1200": [0.1, 0.024, 0.0, 0.02, 0.2]}}, "dielectric_response": {"method": "Perturbation theory in r²SCAN+rVV10 by our DFT code, on a shifted 2×2×2 mesh, with the ions' part from the harmonic modes at Γ. One soft mode can dominate that part in a cell, so these are medians over every cell.", "known_error": "These weren't themselves checked against measurements. In 356 oxide cells both constants were a median 2% above those of a method in VASP, whose static constant erred by about 25% against measured oxides. That one was 1.6 to 1.8 times too high for five of nine films with much La or Zr, and only 0.4 to 0.6 of the four highest measured constants, those of Nb₂O₅, SrTa₂O₆, LaLuO₃ and a bismuth borate.", "electronic_dielectric_constant": 4.34, "static_dielectric_constant": 20.4, "mean_born_charges_e": {"Hf": 5.04, "O": -2.47, "Si": 3.56, "Ta": 6.06}}, "run_times": ["r²SCAN+rVV10 relaxation, perturbation theory with a field and Allen–Feldman sums in our DFT code, 6 runs (97 to 101 atoms): 695 to 1,229 s each on 16 vCPUs (AMD EPYC)."]}